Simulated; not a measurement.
{"material": "amorphous SiO₂/largely crystalline HfO₂ with an oxide layer of B, at 3.6×10¹⁴ cations/cm²", "family": "thinner and thicker dipole layers between amorphous silica and largely crystalline hafnia", "design": {"dopant": "B", "codopant": null, "share": 50, "cations": 4}, "added_cations_1e14_per_cm2": {"B": 3.63}, "method": "Learned potentials made this structure. NEP89 quenched the two films, and PET-MAD relaxed them, and then, with every mass set to 25 u, melted the middle of the stack at 5000 K, held it at 3200 K for 4.5 ps, cooled it to 1400 K in 9 ps and then to 100 K, and relaxed it. r²SCAN at 500 eV (PAW, Γ point, dipole correction) then relaxed it for up to 12 steps, towards 0.12 eV/Å. Atoms tagged 0 stayed where the potentials put them, and those tagged 2 moved as one body. The undoped stacks' and crystalline oxides' values were calculated beforehand in the DFT code, with the same PAW files. A threshold shift is the vacuum step of a blank, which is the same stack with a layer of HfO₂, less this stack's. The blank's layer has as many cations as this one. What HSE06 adds to the blank is taken from a blank with eight. No cell was tested for whether bonds still join the silica to the hafnia.", "check_against_measurements": "At this dose the method failed its check. With La, Al and Y, mean shifts from the blank were 0.165 V off, where predicting no shift gives 0.166, though the three came out in the measured order. From the stack with no layer, which wasn't the check's zero, they were 0.05 V off. The measured values were interpolated or scaled from other doses, and the other elements and quantities are unchecked at this one. No measured shift was compared for B.", "limits": "There is no silicon channel, gate metal or fixed charge, and the layer was put at the interface by hand. The potentials have no explicit long-range electrostatics. PET-MAD's energies favour large dipoles more than r²SCAN's do, so it probably exaggerates differences between layers. The slab's free faces can set its gap. The melt's height is fixed by an assumed volume for each oxide, which the added thickness mostly repeats.", "note": "This is one small glass. Its step scatters from glass to glass by 0.6 to 1.2 V, depending on the layer, so only the mean of many is a prediction. A state's shares are as the DFT code divides it among the atoms, and another division would give other shares.", "zero_of_the_shifts": "The blank only adds HfO₂ to HfO₂, which should shift nothing, yet its vacuum step lies 0.21 ± 0.05 V from that of the stack with no layer, for an unknown cause. So the zero of these shifts is unsure by about that much, and those from the blank were mostly more negative than the measured ones. This layer's mean shift is negative from the blank and positive from the stack with no layer, so the calculation doesn't show which way it moves a threshold.", "threshold_shift_of_all_cells_V": {"mean": -0.098, "standard_error": 0.08, "cells": 127, "mean_from_the_stack_with_no_layer": 0.111}, "r2SCAN": {"vacuum_step_hafnia_less_silica_eV": -1.156, "slab_gap_eV": 4.092, "highest_filled_state_shares": {"O": 0.95, "Si": 0.0, "Hf": 0.04, "B": 0.01}, "lowest_empty_state_shares": {"O": 0.35, "Si": 0.0, "Hf": 0.63, "B": 0.01}, "threshold_shift_V": -0.577, "largest_force_left_eV_per_angstrom": 0.31, "dopants": {"B": {"effective_coordination_number": 2.96, "oxygen_bond_angstrom": 1.369, "share_of_its_oxygens_on_Si": 0.33, "share_of_its_oxygens_on_Hf": 0.75}}, "Si_O_Si_bridges": 44, "oxygens_on_one_Si": 9, "O_O_bonds": 0}, "structure_from_the_learned_potentials": {"cell_angstrom": [10.5, 10.5, 27.0], "elements": "O O O O Si O O Si Si Si O O Si O O O O Si Si O O O O O Si Si O Si O O O O O Si Si Si O Si Si Si Si O O O O O O Si O O O O O O O O O O Si Si Si O O Si O O Si O O O Si O O O O O Hf O O Hf O O O O Hf O O O O O O O Hf O Hf O Hf O O Hf O O Hf Hf Hf Hf O Hf Hf O O Hf O O Hf O O O O O O Hf Hf O Hf O O O O O Hf Hf Hf O O Hf O Hf O O Hf O O O B B B O O O O O B O", "tags": "1011010000011000100100010110010101111111100011011001010111101110100100012111122221221221111122111222111211122112121221212111211212122222122112221111111111", "positions_angstrom": [[0.067, 7.742, 9.439], [8.428, 9.501, 7.155], [1.246, 2.353, 9.344], [1.377, 6.071, 12.598], [6.46, 1.243, 5.679], [6.22, 6.56, 11.932], [7.334, 5.438, 5.396], [0.918, 10.482, 6.193], [5.293, 10.36, 7.923], [8.407, 6.592, 5.854], [3.147, 2.494, 5.762], [10.124, 4.422, 13.422], [8.577, 9.732, 10.168], [2.041, 4.934, 5.732], [6.105, 4.55, 7.645], [6.341, 0.931, 7.271], [5.184, 10.373, 9.518], [0.314, 2.493, 8.006], [7.405, 8.448, 7.851], [2.082, 9.457, 9.775], [0.814, 1.424, 6.915], [8.409, 8.034, 5.024], [5.873, 8.886, 7.462], [4.951, 5.388, 9.748], [0.693, 5.272, 6.6], [5.324, 10.478, 11.123], [5.767, 1.442, 11.646], [3.574, 0.929, 5.807], [9.287, 2.164, 8.399], [5.043, 2.785, 9.542], [3.861, 0.274, 7.283], [6.335, 9.425, 11.756], [2.281, 0.068, 5.295], [0.696, 9.175, 8.972], [2.486, 6.775, 11.597], [0.48, 4.726, 12.098], [3.809, 6.057, 12.057], [0.794, 6.304, 9.427], [8.603, 2.041, 9.873], [4.536, 4.288, 17.182], [2.344, 9.857, 11.332], [7.872, 6.982, 7.346], [10.147, 10.115, 5.244], [5.003, 0.852, 5.009], [1.09, 5.967, 15.53], [0.059, 5.283, 10.527], [0.218, 3.897, 7.264], [5.99, 2.822, 10.882], [1.471, 0.711, 11.567], [9.927, 5.966, 5.829], [1.153, 6.205, 7.827], [2.147, 8.317, 12.065], [7.592, 0.254, 5.018], [6.076, 4.312, 17.624], [3.555, 4.084, 7.772], [7.798, 0.639, 9.942], [3.85, 10.19, 11.707], [5.519, 4.016, 11.858], [0.882, 2.091, 10.926], [6.264, 4.364, 6.014], [5.164, 5.516, 11.35], [10.04, 10.128, 9.563], [2.282, 6.501, 10.048], [4.898, 4.13, 8.686], [9.763, 2.106, 11.012], [6.743, 2.852, 5.564], [3.355, 4.049, 6.147], [1.384, 3.401, 11.763], [0.94, 9.397, 7.397], [4.732, 4.597, 5.458], [8.635, 9.6, 5.546], [7.734, 8.573, 9.422], [4.662, 9.58, 20.176], [4.1, 5.644, 16.364], [7.524, 9.391, 13.804], [6.669, 7.191, 16.503], [8.326, 7.997, 14.997], [7.431, 0.834, 21.936], [2.133, 9.578, 19.97], [0.891, 2.58, 21.558], [7.43, 7.836, 21.947], [3.856, 2.867, 16.639], [7.43, 4.329, 21.942], [4.987, 4.334, 21.984], [10.145, 4.328, 15.496], [4.987, 7.828, 21.987], [4.666, 2.582, 20.171], [8.134, 7.926, 18.508], [6.388, 2.042, 16.093], [8.556, 5.205, 15.953], [3.366, 4.456, 18.359], [8.59, 0.807, 18.261], [6.136, 2.581, 21.564], [9.909, 9.58, 20.179], [4.793, 7.627, 15.941], [9.47, 7.312, 16.685], [7.486, 2.581, 17.704], [4.989, 0.833, 21.987], [7.382, 6.089, 19.987], [6.134, 9.58, 21.568], [8.575, 4.26, 18.388], [3.47, 7.876, 18.254], [9.881, 0.668, 16.526], [0.886, 6.081, 21.56], [2.088, 2.512, 17.9], [2.259, 9.474, 17.784], [8.35, 9.77, 16.255], [3.548, 7.83, 20.456], [6.13, 6.081, 21.568], [1.077, 4.091, 17.157], [0.423, 9.254, 16.717], [8.795, 7.832, 20.469], [0.849, 0.989, 17.893], [7.38, 9.582, 19.983], [7.87, 6.049, 17.699], [4.665, 6.082, 20.168], [10.243, 4.334, 21.989], [7.477, 6.642, 13.862], [2.184, 7.834, 21.934], [2.688, 7.829, 15.952], [9.911, 6.084, 20.175], [2.149, 6.104, 17.326], [7.183, 9.652, 17.885], [9.219, 2.553, 16.272], [3.551, 4.332, 20.452], [3.396, 0.759, 18.336], [7.489, 3.127, 10.321], [2.137, 2.583, 19.97], [5.422, 9.488, 16.613], [2.184, 4.327, 21.927], [4.869, 0.975, 16.717], [3.553, 0.831, 20.453], [8.799, 4.333, 20.467], [10.244, 0.832, 21.987], [9.913, 2.584, 20.175], [0.889, 9.578, 21.56], [0.882, 7.52, 18.088], [8.801, 0.832, 20.464], [2.184, 0.828, 21.924], [2.88, 0.157, 16.025], [1.418, 7.691, 14.257], [2.135, 6.087, 19.974], [10.242, 7.829, 21.991], [7.386, 2.586, 19.981], [1.868, 0.131, 15.036], [7.518, 9.418, 12.479], [6.292, 6.855, 13.293], [8.694, 9.41, 11.742], [1.909, 9.64, 14.125], [0.828, 1.018, 15.129], [6.083, 0.908, 18.283], [10.077, 8.012, 14.135], [10.491, 8.014, 17.171], [5.215, 7.347, 14.052]]}, "structure_after_r2SCAN": {"cell_angstrom": [10.5, 10.5, 27.0], "elements": "O O O O Si O O Si Si Si O O Si O O O O Si Si O O O O O Si Si O Si O O O O O Si Si Si O Si Si Si Si O O O O O O Si O O O O O O O O O O Si Si Si O O Si O O Si O O O Si O O O O O Hf O O Hf O O O O Hf O O O O O O O Hf O Hf O Hf O O Hf O O Hf Hf Hf Hf O Hf Hf O O Hf O O Hf O O O O O O Hf Hf O Hf O O O O O Hf Hf Hf O O Hf O Hf O O Hf O O O B B B O O O O O B O", "tags": "1011010000011000100100010110010101111111100011011001010111101110100100012111122221221221111122111222111211122112121221212111211212122222122112221111111111", "positions_angstrom": [[0.147, 7.843, 9.446], [8.428, 9.501, 7.155], [1.276, 2.464, 9.309], [1.331, 6.202, 12.491], [6.46, 1.243, 5.679], [6.066, 6.77, 11.654], [7.334, 5.438, 5.396], [0.918, 10.482, 6.193], [5.293, 10.36, 7.923], [8.407, 6.592, 5.854], [3.147, 2.494, 5.762], [10.038, 4.63, 13.275], [8.62, 9.789, 10.085], [2.041, 4.934, 5.732], [6.105, 4.55, 7.645], [6.341, 0.931, 7.271], [5.204, 10.41, 9.514], [0.314, 2.493, 8.006], [7.405, 8.448, 7.851], [2.021, 9.597, 10.024], [0.814, 1.424, 6.915], [8.409, 8.034, 5.024], [5.873, 8.886, 7.462], [4.886, 5.385, 9.722], [0.693, 5.272, 6.6], [5.374, 10.549, 11.112], [5.855, 1.504, 11.653], [3.574, 0.929, 5.807], [9.287, 2.164, 8.399], [5.082, 2.81, 9.57], [3.861, 0.274, 7.283], [6.435, 9.506, 11.697], [2.281, 0.068, 5.295], [0.78, 9.291, 9.031], [2.58, 6.737, 11.551], [0.422, 4.892, 11.972], [3.766, 5.835, 12.088], [0.816, 6.392, 9.395], [8.641, 2.078, 9.876], [4.636, 4.751, 16.761], [2.374, 10.029, 11.648], [7.872, 6.982, 7.346], [10.147, 10.115, 5.244], [5.003, 0.852, 5.009], [1.19, 6.337, 15.298], [-0.01, 5.398, 10.431], [0.218, 3.897, 7.264], [6.073, 2.874, 10.877], [1.642, 1.013, 11.564], [9.927, 5.966, 5.829], [1.153, 6.205, 7.827], [2.454, 8.266, 12.062], [7.592, 0.254, 5.018], [6.17, 4.782, 17.224], [3.555, 4.084, 7.772], [7.814, 0.69, 9.937], [3.947, 10.301, 11.762], [5.685, 4.095, 11.857], [0.932, 2.265, 10.896], [6.264, 4.364, 6.014], [5.154, 5.516, 11.306], [10.047, 10.231, 9.46], [2.321, 6.499, 10.009], [4.898, 4.13, 8.686], [9.811, 2.188, 10.996], [6.743, 2.852, 5.564], [3.355, 4.049, 6.147], [1.387, 3.617, 11.691], [0.94, 9.397, 7.397], [4.732, 4.597, 5.458], [8.635, 9.6, 5.546], [7.76, 8.602, 9.408], [4.794, 10.039, 19.767], [4.171, 6.122, 15.998], [7.666, 9.91, 13.684], [6.724, 7.625, 16.101], [8.419, 8.364, 14.712], [7.562, 1.293, 21.527], [2.265, 10.037, 19.561], [1.022, 3.039, 21.149], [7.562, 8.295, 21.538], [3.955, 3.335, 16.221], [7.562, 4.788, 21.533], [5.119, 4.793, 21.575], [10.138, 4.763, 15.289], [5.119, 8.287, 21.578], [4.798, 3.041, 19.762], [8.157, 8.378, 18.117], [6.502, 2.514, 15.657], [8.542, 5.738, 15.518], [3.497, 4.904, 17.967], [8.692, 1.263, 17.867], [6.267, 3.04, 21.156], [10.041, 10.039, 19.77], [4.857, 8.101, 15.583], [9.593, 7.697, 16.42], [7.576, 3.026, 17.29], [5.12, 1.292, 21.578], [7.514, 6.548, 19.578], [6.266, 10.039, 21.159], [8.704, 4.722, 17.957], [3.604, 8.304, 17.856], [9.971, 1.07, 16.098], [1.017, 6.54, 21.152], [2.209, 2.958, 17.508], [2.373, 9.924, 17.322], [8.485, 10.147, 15.962], [3.679, 8.289, 20.047], [6.262, 6.54, 21.159], [1.136, 4.508, 16.906], [0.509, 9.673, 16.338], [8.926, 8.291, 20.06], [0.986, 1.429, 17.401], [7.512, 10.041, 19.574], [7.91, 6.5, 17.334], [4.796, 6.542, 19.759], [10.375, 4.793, 21.58], [7.489, 7.262, 13.381], [2.316, 8.293, 21.525], [2.735, 8.322, 15.618], [10.042, 6.543, 19.766], [2.276, 6.554, 17.086], [7.264, 10.131, 17.516], [9.294, 2.97, 15.912], [3.682, 4.791, 20.044], [3.51, 1.189, 17.865], [7.548, 3.19, 10.287], [2.269, 3.042, 19.561], [5.504, 9.951, 16.247], [2.316, 4.786, 21.518], [4.98, 1.44, 16.242], [3.684, 1.29, 20.044], [8.93, 4.792, 20.059], [10.376, 1.291, 21.578], [10.045, 3.043, 19.766], [1.021, 10.037, 21.151], [1.02, 8.022, 17.772], [8.933, 1.291, 20.056], [2.316, 1.288, 21.515], [2.949, 0.542, 15.452], [1.488, 7.904, 13.987], [2.266, 6.546, 19.565], [10.373, 8.288, 21.582], [7.518, 3.045, 19.572], [1.933, 0.497, 14.471], [7.631, 9.651, 12.378], [6.245, 7.301, 12.916], [8.797, 9.487, 11.655], [2.007, 9.994, 13.486], [0.833, 1.276, 14.598], [6.168, 1.423, 17.842], [10.189, 8.359, 13.857], [10.598, 8.453, 16.852], [5.191, 7.79, 13.7]]}, "run_times": ["melt and quench of 2 cells with the learned potential PET-MAD, 64 runs (154 atoms): 2,157 to 5,452 s each on 4 vCPUs (AMD EPYC, Intel Xeon).", "r²SCAN relaxation, 128 runs (154 atoms): 102 to 802 s each on 16 vCPUs (AMD EPYC, Intel Xeon).", "HSE06 single point, 4 runs (154 atoms): 323 to 417 s each on 16 vCPUs (AMD EPYC)."]}